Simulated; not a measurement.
{"formula": "LuAg2", "space_group": "I4/mmm", "property": "relaxed structure and ground state", "method": {"name": "PBE", "program": "VASP 6.6.1", "in_general": "The crystal is relaxed with density functional theory in VASP, a plane-wave PAW code, using PBE, a GGA functional, with spin. DFT starts from a learned potential's guess (PET-MAD or PET-OMat) where that lies near the starting structure, and from the starting structure too where the guess goes far. A few collinear magnetic orders are tried wherever a moment survives, and the relaxation keeps the starting symmetry unless such an order lowers it. All this is at 0 K, for perfectly ordered crystals, without zero-point energy, spin–orbit coupling, a Hubbard U or long-range dispersion forces. VASP gives the energies, forces and stresses, and our own optimiser moves the atoms and the cell, with the stress corrected for the finite cutoff."}, "structure": {"cell": {"a": 3.676, "c": 9.203}, "sites": [["Lu", "2a", 0, 0, 0], ["Ag", "4e", 0, 0, 0.3312]], "relaxed_in": "PBE", "starting_structure": "a calculated one from the Materials Project", "before_relaxation": {"space_group": "I4/mmm", "cell": {"a": 3.638, "c": 9.055}, "sites": [["Lu", "2a", 0, 0, 0], ["Ag", "4e", 0, 0, 0.3316]]}}, "values": {"volume_Å3_per_atom": 20.73, "density_g_per_cm3": 10.43, "formation_energy_eV_per_atom": -0.322, "band_gap_eV": 0.0, "magnetic_order": "none"}, "notes_on_the_results": {"notes": ["Relaxed LuAg₂: space group I4/mmm, 3 atoms in the primitive cell, 20.73 Å³ per atom, 10.43 g/cm³", "Neighbours: Lu has 10 Ag (8 at 3.03 and 2 at 3.05 Å). Ag has 5 Ag (4 at 3.00 and 1 at 3.11 Å) and 5 Lu (4 at 3.03 and 1 at 3.05 Å). The shortest Lu–Lu distance is 3.68 Å.", "Formation energy: −0.322 eV per atom, from hcp Lu (space group P6_3/mmc) and fcc Ag (space group Fm-3m).", "Magnetism: no moments. No lower state came from starting with parallel spins.", "Band gap (PBE): none, so it is a metal. The density of states at the Fermi level, averaged over about 0.1 eV, is 0.36 per eV per atom."]}, "run_times": {"this_calculation": ["VASP, PBE single point, 3 runs (3 atoms, light settings): from 17 s (400 k-points) to 39 s (75 k-points, spin-polarised) on 16 vCPUs (AMD EPYC), summing to 85 s.", "The learned potential PET-OMat, finite-difference Hessian to precondition DFT's relaxation, 2 runs (3 atoms): 7 to 10 s each on 4 vCPUs.", "VASP, PBE relaxation, 2 runs (3 atoms): 33 s (400 k-points, 2 steps) and 1.7 min (1,600 k-points, 3 steps) on 16 vCPUs.", "VASP, PBE single point with band energies (3 atoms, 864 k-points, bands at 153 k-points): 48 s on 16 vCPUs (Intel Xeon).", "Together these used 73 vCPU-minutes."]}}